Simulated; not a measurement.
{"formula": "CoZr4S8", "space_group": "C2/m", "property": "magnetic moments under pressure", "method": {"name": "r²SCAN, from cells of slightly less and more volume with the shape and atoms relaxed, at 0 K", "program": "dft", "known_error": "In our tests of r²SCAN on three strongly magnetic metals, the net moment's fall with pressure was within 12% of the measured one in two of them, but three times too small in YFe₂, and in 29 crystals whose d ln m/d ln V was 1 or more, another meta-GGA found no magnetic order in half, and typically differed by a factor of two in the rest."}, "notes": ["The remaining notes are on the crystal's structure and ground state.", "Without a U, r²SCAN can turn an insulating sulfide or selenide with moments into a metal, as r²SCAN did GaV₄S₈ in our tests, though most such metals had no gap in HSE06 either.", "r²SCAN can give a metal moments that are too large, or that the real one lacks, and can choose the wrong order.", "r²SCAN puts the magnetic metals Cr, Fe and Co too low in energy beside many of their compounds, so this crystal's energy above the hull may be too high."], "values": {"log_moment_slope_with_log_volume": 0.47, "hydrostatic_bulk_modulus_GPa": 58.2}, "structure": {"cell": {"a": 11.631, "b": 7.277, "c": 8.56, "beta": 132.68}, "sites": [["Co", "2a", 0, 0, 0], ["Zr", "4h", 0, 0.2547, 0.5], ["Zr", "4i", 0.2594, 0, 0.0031], ["S", "4i", 0.037, 0, 0.3254], ["S", "4i", 0.4516, 0, 0.6625], ["S", "8j", 0.2025, 0.2415, 0.1649]], "relaxed_in": "r²SCAN", "starting_structure": "a guess, made by putting other elements into another crystal's structure, and relaxing or resizing it with learned potentials"}, "ground_state": {"method": "r²SCAN", "program": "dft", "energy_above_hull_meV_per_atom": 19, "magnetic_order": "ferromagnetic"}, "notes_on_the_results": {"notes": ["With 2% less and more volume (steps of 0.02 in ln V), and the shape and atoms relaxed, in the same magnetic order, the pressure changes by +1.23 and −1.09 GPa, which is a bulk modulus of 58.2 GPa. Each 1% of volume changes a by 0.50%, b by 0.24% and c by 0.39%, and the angles too.", "The integral of the spin density's size, which is 0.19 μB per atom, changes by −0.98% when squeezed and by +0.89% when stretched, so d ln m/d ln V is 0.47. The net moment changes by −0.014 and +0.011 μB per formula unit."]}, "run_times": {"this_property": ["r²SCAN relaxation in a fixed cell, 7 runs (13 atoms, 7×7×7 k-mesh, spin-polarised): from 26 s (1 step) to 89 s (4 steps) on 16 vCPUs (Intel Xeon), summing to 7.6 min."]}}